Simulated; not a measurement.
{"formula": "KHg2F7", "space_group": "Cmmm", "property": "magnetic ground state among collinear orders", "method": {"name": "r²SCAN", "program": "dft", "known_error": "On oxides and halides that come out as metals without a U in our tests, it told rightly whether a magnet has a net moment or is an antiferromagnet in 25 of 44, and gave moments to 32 of 38 that have no magnetic order. Its competing phases and elements may have used any of our builds. Put on one zero, their energies agreed within 0.13 meV per atom in nine of ten, but about one magnetic run in fifty ended in another state."}, "notes": ["The moments are spins alone, and a site's is that within a sphere whose radius is about 0.4 of its atom's shortest bond.", "A label such as F1 counts that element's sites, in the structure's order.", "The values with spin–orbit coupling rest on a further run, with no atom moved and the spins started along c. All the others leave it out.", "Without a U, r²SCAN can turn an insulating oxide or halide with moments into a metal.", "r²SCAN can give a metal moments that are too large, or that the real one lacks, and can choose the wrong order."], "caution": "Some of these results are doubtful; see the notes after them.", "structure": {"cell": {"a": 6.726, "b": 11.711, "c": 4.254}, "sites": [["K", "2a", 0, 0, 0], ["Hg", "4j", 0, 0.3146, 0.5], ["F", "2c", 0.5, 0, 0.5], ["F", "4i", 0, 0.3114, 0], ["F", "8q", 0.1848, 0.1437, 0.5]], "relaxed_in": "r²SCAN", "starting_structure": "a calculated one from the Alexandria database"}, "values": {"magnetic_order": "ferromagnetic", "kind_of_order_is_decided_in_this_method": false, "net_moment_μB_per_formula_unit": 1.21, "magnetisation_T": 0.084, "site_moments_μB": {"Hg": 0.18, "F1": 0.23, "F2": 0.06, "F3": 0.13}, "spin_polarisation_at_fermi_level_percent": -18, "with_spin_orbit": {"sizes_of_spin_moments_μB": {"F": {"from": 0.02, "to": 0.2}}, "net_spin_moment_μB_per_formula_unit": 0.99}, "without_it_on_the_same_k_points": {"sizes_of_spin_moments_μB": {"F": {"from": 0.03, "to": 0.22}}, "net_spin_moment_μB_per_formula_unit": 1.02}, "list_of_orders": [{"order": "parallel spins", "energy_meV_per_magnetic_atom": 0}, {"order": "spins opposed in none of the Hg–Hg pairs at 3.69 Å, all at 4.24 Å and none at 7.35 Å (0.1 μB on Hg)", "energy_meV_per_magnetic_atom": 0.9}, {"order": "spins opposed in all of the Hg–Hg pairs at 3.69 Å, none at 4.24 Å and none at 7.35 Å (0.1 μB on Hg)", "energy_meV_per_magnetic_atom": 10.8}, {"order": "spins opposed in half of the Hg–Hg pairs at 3.69 Å, none at 4.24 Å and all at 7.35 Å (0.1 μB on Hg)", "energy_meV_per_magnetic_atom": 12.2}]}, "ground_state": {"method": "r²SCAN", "program": "dft", "energy_above_hull_meV_per_atom": 74}, "notes_on_the_results": {"notes": ["By their coarse meshes of k-points, the list's energies can be several meV off.", "The polarisation is averaged over about 0.1 eV, and is negative since it favours the minority spin.", "The magnetic order is undecided, since the lowest states are too close to rank with confidence. One of them has opposed spins and no net moment, and the values are for another. The pairs that F bridges at over 140° are Hg–F–Hg at 4.25 Å (178°) and 4.34 Å (180°).", "This is the lowest state found from 14 collinear starts. The list's distances and energies, per Hg, are from rougher runs with fewer k-points, on the structure relaxed from parallel spins. With the two compared states relaxed and with the full k-points, the best other state lies 2.2 meV per Hg higher. The list leaves out further states, from +13.3 up."]}}